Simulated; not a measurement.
{"property": "how strain changes a hop's barrier", "host": "fcc Cu", "formula": "Cu", "defect": "an interstitial H", "symbol": "H_i", "method": "Plane-wave PAW DFT, in a supercell of 108 sites with 4×4×4 k-points, Methfessel–Paxton smearing of 0.2 eV and the defect's own symmetry, at 0 K and without vibrations, dispersion or spin–orbit coupling. The starts are the lowest form and the highest saddle of the lowest path for long-range travel that a search with elastic bands had found in r²SCAN, without strain and with an older build. PBEsol relaxed the atoms to 0.005 eV/Å without strain, and to 0.01 at each strain of the series. The saddle, to twice those forces, came from a minimum-mode search on 2×2×2 k-points that tested its curvature and order once but not its ends, and was mostly followed by relaxations across that mode and our own Newton steps along it. r²SCAN and RPBE each moved the atoms again, without strain. Each method has its own lattice and elastic constants, and its cutoff's middle is 510 eV in PBEsol, 570 eV in r²SCAN and 510 eV in RPBE. Each relaxed cell was searched for lower electronic states of that symmetry. A strained one starts from the unstrained structure and magnetic order, so another form may come lower under strain. Dipoles come from the stress less the perfect supercell's, averaged over the defect's own symmetry.", "known_error": "This kind missed its check against measurements. The main methods missed five measured migration volumes, all small and four of them in metals, by 93% of their mean size on average, and one in its sign. PBEsol came within 15% on average of ten activation volumes of diffusion in Cu, Ag, Au and Al, but those are mostly the vacancy's formation. Five interstitials' anisotropies at rest in bcc metals came within 4% on average, though four were measured only as one range. No compound or saddle's anisotropy was checked. The k-mesh suits the barrier and the migration volume, in which its error mostly cancels, but is coarse for each state's own relaxation volume and dipole. ", "definitions": "Strain and stress are positive in tension. The conventional cell's a lies along x and its b in the plane of x and y, and tensors are listed as xx, yy, zz, yz, xz and xy. The elastic dipole is minus the formation energy's slope in the strain, with the atoms' chemical potentials fixed. The relaxation volume is that energy's slope in the pressure, where 1 Å³ is 6.24 meV/GPa. It's the crystal's change of volume at a fixed number of sites. An atom's listed neighbours are only its nearest, and may leave out bonds that are over about a tenth longer. The barrier is the saddle's energy over the lowest form's, which needn't lie beside it, and leaves out the defect's formation. The migration dipole is the saddle's less the mean over the lowest form's orientations, and a positive migration volume means that pressure raises the barrier. Under biaxial strain the crystal is a film on the named plane with a free face, and under uniaxial stress a bar along the named direction with free sides, both by linear elasticity. Slopes are for the printed orientation under each equivalent plane or direction. The series takes at each sign the one that lowers the energy most, as if the defect could turn, and does so for the form and the saddle separately, so it gives the easiest copy of this hop, which needn't be enough for long-range travel. The barrier's slopes hold only while a strain splits the lowest form's orientations by less than kT.", "notes": [], "host_crystal": {"space_group": "Fm-3m", "a_b_c_Å": {"PBEsol": [3.563, 3.563, 3.563], "r²SCAN": [3.576, 3.576, 3.576], "RPBE": [3.673, 3.673, 3.673]}, "volume_per_atom_Å3": {"PBEsol": 11.31, "r²SCAN": 11.43, "RPBE": 12.38}, "bulk_modulus_GPa": {"PBEsol": 168, "r²SCAN": 162, "RPBE": 124}, "elastic_constants_in_PBEsol_GPa": {"C11": 210, "C12": 148, "C44": 93}}, "lowest_form": {"structure_in_PBEsol": {"point_group_within_0.04_Å": "m-3m", "in_words": "One H lies between the sites, with 6 Cu at 1.82 Å.", "nearest_atoms_Å": ["H 0.00 0.00 0.00", "Cu -1.82 0.00 0.00", "Cu 0.00 1.82 0.00", "Cu 0.00 0.00 1.82", "Cu 0.00 0.00 -1.82", "Cu 0.00 -1.82 0.00", "Cu 1.82 0.00 0.00"]}, "Bader_charges_and_volumes_in_PBEsol": "H -0.21 e and 2.8 Å³", "elastic_dipole_eV": {"PBEsol": [2.7, 2.7, 2.7, 0.0, 0.0, 0.0], "r²SCAN": [2.6, 2.6, 2.6, 0.0, 0.0, 0.0], "RPBE": [2.1, 2.1, 2.1, 0.0, 0.0, 0.0]}, "relaxation_volume_Å3": {"PBEsol": 2.6, "r²SCAN": 2.6, "RPBE": 2.7}}, "saddle": {"structure_in_PBEsol": {"point_group_within_0.04_Å": "3m", "in_words": "One H lies between the sites, with 3 Cu at 1.59 Å.", "nearest_atoms_Å": ["H 0.00 0.00 0.00", "Cu 1.34 -0.61 -0.61", "Cu -0.61 -0.61 1.34", "Cu -0.61 1.34 -0.61"]}, "Bader_charges_and_volumes_in_PBEsol": "H -0.20 e and 2.9 Å³", "elastic_dipole_eV": {"PBEsol": [4.1, 4.1, 4.1, -0.9, -0.9, -0.9], "r²SCAN": [4.1, 4.1, 4.1, -0.8, -0.8, -0.8], "RPBE": [3.3, 3.3, 3.3, -0.6, -0.6, -0.6]}, "relaxation_volume_Å3": {"PBEsol": 3.9, "r²SCAN": 4.0, "RPBE": 4.3}}, "hop": {"largest_moves_between_its_ends": "H by (0.9, 0.9, 0.9) Å", "barrier_eV": {"PBEsol": 0.4, "r²SCAN": 0.36, "RPBE": 0.31}, "migration_dipole_eV": {"PBEsol": [1.3, 1.3, 1.3, -0.9, -0.9, -0.9], "r²SCAN": [1.4, 1.4, 1.4, -0.8, -0.8, -0.8], "RPBE": [1.2, 1.2, 1.2, -0.6, -0.6, -0.6]}, "migration_volume_Å3": {"PBEsol": 1.3, "r²SCAN": 1.4, "RPBE": 1.6}, "slopes_of_the_barrier": {"meV_per_%_of_biaxial_strain": {"(1 1 1)": {"PBEsol": -48, "r²SCAN": -44, "RPBE": -37}, "(1 -1 -1), (1 1 -1), (1 -1 1)": {"PBEsol": -7, "r²SCAN": -9, "RPBE": -9}}, "meV_per_%_of_strain_under_uniaxial_stress": {"[1 0 0], [0 1 0], [0 0 1]": {"PBEsol": -2, "r²SCAN": -2, "RPBE": -2}}}, "classical_rates_with_an_assumed_prefactor_of_1e13_per_s": {"at_400_°C": {"log10_of_hops_per_s": {"PBEsol": 10.0, "r²SCAN": 10.3, "RPBE": 10.7}, "factor_at_1_GPa_of_pressure": {"PBEsol": 0.87, "r²SCAN": 0.86, "RPBE": 0.84}, "range_of_the_methods_in_decades": 0.7}}}, "agreement_of_the_methods": "Each of the defect's volumes and slopes has 3 methods. Of the 5 that aren't close to zero, they agree on every sign, and their range is a median 19% of the largest size.", "series_in_PBEsol": {"hydrostatic_pressure": {"volume_change_%": [-1.5, 0.0, 1.5], "pressure_GPa": [2.62, 0.0, -2.42], "lowest_form": {"mean_distance_from_H_to_its_6_nearest_Cu_Å": [1.813, 1.822, 1.831]}, "saddle": {"mean_distance_from_H_to_its_3_nearest_Cu_Å": [1.585, 1.593, 1.6]}, "barrier_eV": [0.422, 0.401, 0.381]}, "biaxial_strain_on_(1 1 1)_unless_another_is_named": {"strain_%": [-2.0, -1.0, 0.0, 1.0, 2.0], "stress_GPa": [-7.39, -3.45, 0.0, 3.0, 5.6], "volume_change_per_unit_strain": 1.28, "lowest_form": {"mean_distance_from_H_to_its_6_nearest_Cu_Å": [1.808, 1.815, 1.822, 1.83, 1.838]}, "saddle": {"plane": ["(1 -1 -1)", "(1 -1 -1)", null, "(1 1 1)", "(1 1 1)"], "mean_distance_from_H_to_its_3_nearest_Cu_Å": [1.588, 1.59, 1.593, 1.609, 1.625]}, "barrier_eV": [0.41, 0.407, 0.401, 0.356, 0.316]}, "uniaxial_stress_along_[1 0 0]_unless_another_is_named": {"strain_%": [-1.0, 0.0, 1.0], "stress_GPa": [-0.84, 0.0, 0.92], "volume_change_per_unit_strain": 0.17, "lowest_form": {"mean_distance_from_H_to_its_6_nearest_Cu_Å": [1.821, 1.822, 1.823]}, "saddle": {"mean_distance_from_H_to_its_3_nearest_Cu_Å": [1.592, 1.593, 1.593]}, "barrier_eV": [0.403, 0.401, 0.398]}}, "run_times": ["PBEsol relaxation and search for lower states of the perfect supercell, in the DFT code (108 atoms): 78 s on 16 vCPUs (AMD EPYC).", "PBEsol relaxation and search for lower states, in the DFT code (109 atoms): 228 s on 16 vCPUs (AMD EPYC).", "PBEsol relaxations and searches for lower states under strain of the perfect supercell, in the DFT code, 4 runs (108 atoms): 231 to 424 s each on 16 vCPUs (AMD EPYC).", "PBEsol relaxations and searches for lower states under strain, in the DFT code, 3 runs (109 atoms): 260 to 747 s each on 16 vCPUs (AMD EPYC).", "PBEsol saddle search, in the DFT code (109 atoms): 304 s on 16 vCPUs (AMD EPYC).", "PBEsol saddle search and search for lower states, in the DFT code (109 atoms): 308 s on 16 vCPUs (AMD EPYC).", "PBEsol saddle searches and searches for lower states under strain, in the DFT code (109 atoms): 491 s on 16 vCPUs (AMD EPYC).", "PBEsol saddle searches and searches for lower states under strain, in the DFT code, in which at least one calculation stopped for want of memory, 2 runs (109 atoms): 255 to 259 s each on 16 vCPUs (AMD EPYC).", "PBEsol saddle searches and searches for lower states under strain, in the DFT code, 2 runs (109 atoms): 655 to 815 s each on 32 vCPUs (AMD EPYC).", "r²SCAN relaxation and search for lower states of the perfect supercell, in the DFT code (108 atoms): 145 s on 16 vCPUs (AMD EPYC).", "r²SCAN relaxation and search for lower states, in the DFT code (109 atoms): 198 s on 16 vCPUs (AMD EPYC).", "r²SCAN saddle search and search for lower states, in the DFT code (109 atoms): 406 s on 16 vCPUs (AMD EPYC).", "RPBE relaxation and search for lower states of the perfect supercell, in the DFT code (108 atoms): 95 s on 16 vCPUs (AMD EPYC).", "RPBE relaxation and search for lower states, in the DFT code (109 atoms): 180 s on 16 vCPUs (AMD EPYC).", "RPBE saddle search and search for lower states, in the DFT code (109 atoms): 312 s on 16 vCPUs (AMD EPYC)."]}